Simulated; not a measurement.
{"formula": "Ba6AsS2I3", "space_group": "C2/m", "property": "plasma frequency and Fermi velocity", "method": {"name": "r²SCAN+rVV10", "program": "The DFT code and BoltzTraP2 26.3.1", "known_error": "In our tests on 28 metals, its plasma frequencies missed the measured ones by 13% in the median and were mostly too high, most of all in the magnets Fe and FeSn, at 1.7 and 2.6 times the measured."}, "notes": ["BoltzTraP2 interpolated the bands from 150 irreducible k-points. The sums over the Fermi surface are at 300 K, without spin–orbit coupling. The plasma frequency is Drude's, unscreened. All electrons are taken to have one mean free path λ, which isn't calculated. Correlations that make electrons heavier are left out."], "values": {"plasma_frequency_eV": 2.86, "rms_fermi_velocity_1e5_m_per_s": 5.49, "resistivity_times_mean_free_path_1e-16_ohm_m2": 34.2, "lowest_plasma_frequency_eV": 2.54, "highest_plasma_frequency_eV": 3.05, "resistivity_times_mean_free_path_along_best_axis_1e-16_ohm_m2": 31.3, "resistivity_times_mean_free_path_along_worst_axis_1e-16_ohm_m2": 39.6}, "structure": {"cell": {"a": 8.058, "b": 13.961, "c": 8.519, "beta": 108.31}, "sites": [["Ba", "4i", 0.2671, 0, 0.7915], ["Ba", "8j", 0.2382, 0.1682, 0.2095], ["As", "2a", 0, 0, 0], ["S", "4g", 0, 0.3329, 0], ["I", "2d", 0, 0.5, 0.5], ["I", "4h", 0, 0.165, 0.5]], "relaxed_in": "r²SCAN+rVV10", "starting_structure": "a calculated one from the Alexandria database"}, "ground_state": {"method": "r²SCAN+rVV10", "program": "dft", "energy_above_hull_meV_per_atom": 0, "magnetic_order": "none"}, "notes_on_the_results": {"notes": ["The plasma frequency is 3.05 eV along b, 2.98 at 13° from a and 2.54 at 13° from the normal to the ab plane, with a root mean square of 2.86. On their own k-mesh, these sums have 0.40 states per eV and atom at the Fermi level.", "The resistivity times λ is 31.3 × 10⁻¹⁶ Ω m² along b, 32.7 at 15° from a and 39.6 at 15° from the normal to the ab plane, with a harmonic mean of 34.2."]}, "run_times": {"this_property": ["r²SCAN+rVV10 single point with band energies, 3 runs (12 atoms, 108 k-points): from 13 s (bands at 55 k-points) to 40 s (bands at 150 k-points) on 16 vCPUs, summing to 75 s.", "BoltzTraP2, band interpolation and Boltzmann transport, 2 runs (12 atoms, 4 bands): 2 s (55 irreducible k-points) and 2 s (150 irreducible k-points) on 4 vCPUs (AMD EPYC).", "Together these used 20 vCPU-minutes."]}}